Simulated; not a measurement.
{"formula": "Li2U3O7(PO4)2", "space_group": "I4_1/amd", "property": "dielectric response", "method": {"name": "r²SCAN perturbation theory, at 0 K", "program": "dft", "known_error": "In our tests against measurements, in r²SCAN, electronic permittivities under 5, in transition metals' compounds, were typically 10% off (4 crystals), and static ones under 20 were 4% off (85, mostly measured at room temperature), but no tested crystal had Pa or a heavier actinide."}, "notes": ["The indices and the reflectance, at normal incidence, hold well below the gap and above the vibrations, and the polarisability is by Clausius and Mossotti's relation. A single permittivity is a mean over directions, and the single index and the reflectance follow from the mean electronic permittivity. The principal indices are listed lowest first, and the birefringence is their spread.", "Tensors have x along a and y in the plane of a and b, and a Born tensor is that of the atom at its site's listed position, with a row for each direction of the field. An element's sites are numbered in the structure's order.", "The listed frequencies are harmonic, at Γ and transverse, with each degenerate set given once. Stability away from Γ wasn't calculated.", "The values leave out spin–orbit coupling.", "The remaining notes are on the crystal's structure and ground state.", "Where empty 5f levels set the gap, that in r²SCAN can be far narrower than a hybrid functional's, and we haven't tested it against measurement.", "With spin–orbit coupling a gap in r²SCAN is usually too narrow, so it needn't be nearer the real one than the gap without."], "caution": "The crystal's structure or ground state is in some doubt; see the notes after the results.", "structure": {"origin_choice": 2, "cell": {"a": 7.146, "c": 25.244}, "sites": [["Li", "8e", 0, 0.25, 0.0605], ["U", "4a", 0, 0.75, 0.125], ["U", "8e", 0, 0.25, 0.2913], ["P", "8e", 0, 0.25, 0.1634], ["O", "4b", 0, 0.25, 0.375], ["O", "8e", 0, 0.25, 0.8049], ["O", "16h", 0, 0.0016, 0.7116], ["O", "16h", 0, 0.0788, 0.1266], ["O", "16h", 0, 0.0823, 0.5481]], "relaxed_in": "r²SCAN", "starting_structure": "a measured one from the Crystallography Open Database"}, "values": {"static_permittivity": 8.07, "electronic_permittivity": 3.14, "ionic_permittivity": 4.93, "refractive_index": 1.77, "principal_refractive_indices": [1.737, 1.737, 1.841], "birefringence": 0.104, "reflectance_below_the_gap": 0.078, "electronic_polarisability_Å3_per_formula_unit": 32.0, "static_permittivity_tensor": [[7.96, 0, 0], [0, 7.96, 0], [0, 0, 8.28]], "electronic_permittivity_tensor": [[3.02, 0, 0], [0, 3.02, 0], [0, 0, 3.39]], "born_charges_e": [{"site": "Li", "mean": 1.23, "tensor": [[1.61, 0, 0], [0, 0.92, 0], [0, 0, 1.18]]}, {"site": "U1", "mean": 4.98, "tensor": [[5.11, 0, 0], [0, 5.11, 0], [0, 0, 4.72]]}, {"site": "U2", "mean": 5.33, "tensor": [[5.16, 0, 0], [0, 4.69, 0], [0, 0, 6.15]]}, {"site": "P", "mean": 4.03, "tensor": [[3.72, 0, 0], [0, 4.39, 0], [0, 0, 3.97]]}, {"site": "O1", "mean": -2.38, "tensor": [[-0.75, 0, 0], [0, -0.75, 0], [0, 0, -5.66]]}, {"site": "O2", "mean": -1.18, "tensor": [[-0.59, 0, 0], [0, -0.71, 0], [0, 0, -2.23]]}, {"site": "O3", "mean": -1.35, "tensor": [[-0.65, 0, 0], [0, -2.58, 0.07], [0, -0.42, -0.81]]}, {"site": "O4", "mean": -1.98, "tensor": [[-1.05, 0, 0], [0, -3.53, -0.72], [0, -0.82, -1.36]]}, {"site": "O5", "mean": -2.03, "tensor": [[-0.78, 0, 0], [0, -3.18, -0.37], [0, -0.02, -2.13]]}], "infrared_active_frequencies_cm-1": [42, 62, 87, 99, 131, 170, 189, 195, 198, 224, 242, 247, 259, 264, 283, 358, 448, 520, 528, 577, 586, 639, 862, 904, 946, 971, 982, 994, 1032], "permittivity_that_each_adds": [0.11, 0.18, 0.11, 0.0, 0.03, 0.36, 0.02, 0.34, 0.2, 1.13, 0.05, 0.37, 0.16, 0.0, 0.24, 0.47, 0.22, 0.02, 0.01, 0.1, 0.18, 0.01, 0.0, 0.12, 0.03, 0.19, 0.01, 0.17, 0.09], "other_optical_frequencies_cm-1": [37, 46, 59, 67, 85, 93, 93, 101, 109, 133, 139, 148, 149, 171, 172, 184, 190, 194, 199, 201, 205, 205, 213, 234, 249, 261, 264, 276, 277, 283, 301, 348, 355, 364, 367, 371, 377, 379, 463, 469, 485, 520, 538, 574, 588, 640, 658, 662, 837, 844, 863, 867, 880, 895, 963, 987, 988, 991, 992, 1000, 1097, 1099, 1116], "highest_polar_longitudinal_frequency_cm-1": 1089}, "ground_state": {"method": "r²SCAN", "program": "dft", "energy_above_hull_meV_per_atom": 0, "magnetic_order": "none"}, "notes_on_the_results": {"notes": ["Of the 4.93 that the ions add to the mean permittivity, 1.13 comes from the vibration at 224 cm⁻¹ (kinetic energy 75% O and 22% U) and 0.47 from that at 358 cm⁻¹ (87% Li and 13% O). The lowest vibration that adds 0.1 or more is at 42 cm⁻¹ (71% U and 24% O), and adds 0.11. The polar vibrations' mean frequency, weighted by what each adds and taken over inverse squares, is 160 cm⁻¹.", "The lowest optical vibration's kinetic energy is 100% O, and the highest one's 61% O and 38% P.", "The structure's symmetry forbids piezoelectricity.", "The remaining notes are on the crystal's structure and ground state.", "The ground state's band edges weren't searched for again with spin–orbit coupling, so its gap with that may be too wide."]}, "run_times": {"this_property": ["r²SCAN DFPT Γ-point phonons, permittivity and Born charges with their ground state (44 atoms, 32 k-points, 32-point k-mesh for the field's response in a reduced basis): 41 min on 32 vCPUs (Intel Xeon)."]}}